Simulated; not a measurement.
{"formula": "Cu2V2O7", "space_group": "Fdd2", "property": "core-level shift in X-ray photoemission", "of": {"line": "Cu 2p", "reference": "copper, in space group 225"}, "method": {"name": "r²SCAN without spin–orbit coupling, with a core electron lifted to the lowest empty level on one atom in a supercell of 66 atoms, and the valence electrons relaxed (ΔSCF). Our own script subtracts the reference crystal's result", "program": "VASP 6.6.1, with our DFT code and pydefect 0.10.1 for a charged supercell's images", "known_error": "Our only tests on magnets were ten lines of Fe, Co, Ni, NiO, Co₃Sn₂S₂, CuBi₂O₄ and VN (to which r²SCAN gives moments), of which divalent Cu's lay 1.9 eV below the measured one with the electron lifted as here, and the others from 0.7 below to 0.4 above, while in ionic oxides without moments most lines were about 1 eV too high."}, "notes": ["Counted from the valence band's top, as the known error's measurements of such crystals are too, a shift tells as much of that top as of the atom's charge. Counted from the Fermi level, as most spectra are, the line would lie higher by up to that top's real distance from the conduction band. The top is r²SCAN's, whose error differs between kinds of state, so a small shift between two crystals with unlike tops may be the functional's.", "A positive shift is a higher binding energy than the reference's. The initial-state part is from the level's depth in the ground state, and the screening part is positive where the hole is screened less well than in the reference. Satellites, vibrations and surfaces are left out.", "The reference was calculated at its measured structure.", "The remaining notes are on the crystal's structure and ground state.", "A real form can lie above another if it is made at high pressure or temperature. DFT can also misrank two forms, as r²SCAN puts rutile above anatase, and hcp Co above bcc.", "r²SCAN can choose the wrong magnetic order, or give one to a crystal that really has none."], "caution": "Some of these results are doubtful; see the notes after them.", "structure": {"cell": {"a": 8.594, "b": 20.524, "c": 6.371}, "sites": [["Cu", "16b", 0.1184, 0.0851, 0], ["V", "16b", 0.0958, 0.3002, 0.7309], ["O", "8a", 0, 0, 0.3985], ["O", "16b", 0.0562, 0.248, 0.2713], ["O", "16b", 0.0586, 0.3563, 0.5279], ["O", "16b", 0.0987, 0.0883, 0.7036]], "relaxed_in": "r²SCAN", "starting_structure": "a measured one from the Crystallography Open Database"}, "values": {"binding_energy_from_the_valence_band_top_eV": 930.72, "binding_energy_shift_eV": -1.98, "initial_state_part_eV": -0.78, "screening_part_eV": -1.2, "counted_from": "the valence band's top", "reference_counted_from": "the Fermi level"}, "ground_state": {"method": "r²SCAN", "program": "our DFT code", "energy_above_hull_meV_per_atom": 8, "magnetic_order": "antiferromagnetic"}, "notes_on_the_results": {"notes": ["Divalent Cu's line probably comes out about 2 eV too low, so even the shift's sign may be wrong.", "The spins were started in the crystal's antiferromagnetic order. The reference, copper, is calculated with no moments allowed, so any shift includes what the moments themselves do. The calculated moment on Cu, if it is real, would split the line into a multiplet. That is left out, since the level is averaged over both spins, so a spectrum's tallest peak may lie elsewhere. The hole changes its atom's valence moment from 0.6 to 0.0 μB. A real line then has satellites, and this is the energy of its best screened part.", "In r²SCAN, whose gaps are usually too narrow, the hole pulls an empty level down to the valence band, and electrons fall into it. That makes the energy less sure than usual. With the core electron taken out, the supercell's charge then spreads through that band, and a point charge's correction for its periodic images doesn't apply. So the energy is a neutral supercell's, in which the core electron stays, and which has no such correction. That stands for photoemission with the lowered level filled, since taking an electron from the valence band's top, far from the hole, costs nothing on this scale. If a real hole pulls such a level down too, its line has satellites, and this is the energy of its best screened part.", "The level's depth is from the crystal's own cell, and the screening part from two runs of the supercell with the same settings, with the hole and without. There the hole's atom is a species of its own, and the others may have softer PAW files. The neutral supercell was run beside a charged one, and is taken since its energy is lower than that one's with the correction. Its valence band's top is placed by a further run of the crystal's own cell, with the other atoms' PAW files.", "The remaining notes are on the crystal's structure and ground state.", "The crystal lies 8 meV per atom above another structure of this formula, a measured one (COD 9009357) in space group C2/c.", "Without a U, the gap in r²SCAN of a compound with moments on an open d shell can be several times too narrow."]}, "run_times": {"this_property": ["Our DFT code, PBEsol+U DFPT permittivity and Born charges with their ground state (22 atoms, 72 k-points, 72-point k-mesh for the field's response in a reduced basis, spin-polarised): 4.0 min on 16 vCPUs (AMD EPYC).", "pydefect, image-charge correction: 1 s on 4 vCPUs (AMD EPYC).", "Its runs, timed or not, include those on its reference."]}}